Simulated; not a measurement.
{"material": "amorphous Zr₄₇La₂₈Y₂₅ oxide", "nominal_atomic_percent": {"La": 10.24, "O": 63.44, "Y": 9.14, "Zr": 17.18}, "how_its_cells_were_made": "The learned potential PET-MAD-S 1.6 cooled 6 melts of about 103 atoms (starting temperature 3800 to 4500 K) at 84 to 98 K/ps, with its pressure corrected to DFT's, to 45% of their starting temperature, and then to 300 K in a few ps. VASP, in r²SCAN+rVV10 without spin, then relaxed each glass's atoms and volume at 0 K. Springs kept the hot anions from pairing. So fast a quench leaves more disorder than a real glass has, and the composition may really crystallise or unmix.", "cell": "Number 2 of 6. One cell's values scatter about the glass's.", "atoms_in_the_cell": {"La": 10, "O": 66, "Y": 10, "Zr": 18}, "structure": {"method": "A learned potential's quench, last relaxed in r²SCAN+rVV10 by our DFT code.", "cubic_cell_side_angstrom": 11.303, "positions_angstrom": {"La": [[4.59, 6.26, 4.63], [5.43, 0.21, 4.65], [5.0, 0.64, 8.67], [2.96, 8.74, 6.91], [1.6, 1.77, 10.11], [3.77, 5.18, 8.5], [10.32, 8.32, 8.39], [7.6, 8.74, 3.04], [7.22, 3.2, 6.09], [0.14, 6.73, 2.45]], "O": [[7.07, 9.88, 5.25], [6.89, 7.11, 4.93], [5.5, 4.98, 2.86], [5.63, 10.27, 10.29], [0.52, 3.37, 0.13], [6.51, 3.19, 1.44], [0.72, 6.17, 0.09], [3.97, 6.76, 10.26], [4.83, 7.9, 2.8], [0.93, 8.85, 1.45], [5.25, 1.08, 2.2], [6.76, 10.39, 1.32], [2.87, 6.38, 6.47], [3.18, 4.19, 3.98], [0.13, 2.17, 2.8], [7.93, 1.09, 4.61], [11.21, 2.12, 5.29], [9.05, 8.79, 0.61], [0.03, 5.27, 4.73], [10.72, 2.72, 9.26], [9.45, 5.25, 1.6], [8.33, 4.99, 6.91], [2.41, 1.79, 4.27], [0.77, 11.16, 3.88], [4.94, 4.29, 6.49], [11.01, 4.75, 7.53], [8.94, 2.83, 0.16], [1.75, 7.99, 3.98], [1.27, 10.05, 6.29], [2.71, 2.59, 1.68], [4.26, 4.31, 0.59], [6.66, 1.39, 10.64], [3.58, 0.64, 10.84], [8.25, 7.81, 7.24], [7.31, 3.54, 9.01], [2.14, 4.27, 9.88], [9.14, 0.1, 11.23], [10.97, 7.56, 6.23], [4.58, 3.0, 9.27], [9.47, 6.37, 9.55], [4.6, 8.54, 5.41], [8.92, 2.57, 2.75], [2.78, 6.54, 1.61], [9.67, 7.86, 3.71], [3.09, 9.11, 9.15], [9.07, 1.93, 7.25], [0.85, 4.57, 2.33], [7.21, 6.7, 1.93], [0.75, 0.43, 0.7], [1.84, 3.78, 6.24], [8.08, 4.64, 4.32], [5.54, 6.98, 7.98], [5.25, 2.53, 4.41], [3.51, 0.96, 6.38], [6.27, 1.04, 6.79], [3.86, 8.94, 0.49], [0.04, 9.38, 10.22], [7.02, 8.06, 10.23], [8.24, 10.71, 8.83], [5.32, 9.62, 7.77], [10.04, 10.87, 5.54], [3.27, 10.64, 2.49], [1.02, 6.87, 8.56], [1.03, 1.36, 7.69], [9.62, 10.84, 2.57], [6.67, 5.4, 10.83]], "Y": [[8.23, 11.23, 6.63], [1.88, 8.02, 10.67], [8.46, 6.75, 0.16], [8.99, 6.38, 5.44], [11.25, 4.99, 9.7], [7.66, 1.26, 1.44], [8.71, 1.77, 9.56], [11.22, 9.24, 4.66], [7.49, 5.87, 8.61], [5.03, 6.43, 1.01]], "Zr": [[10.9, 2.77, 7.26], [6.05, 3.41, 10.59], [1.46, 0.65, 5.82], [2.18, 4.64, 0.67], [0.91, 5.95, 6.49], [1.13, 3.6, 4.1], [3.69, 2.98, 5.68], [2.97, 8.56, 2.46], [9.87, 0.97, 3.94], [7.66, 10.0, 10.69], [4.66, 10.88, 0.78], [4.6, 3.1, 2.44], [1.79, 0.85, 2.4], [6.4, 8.38, 6.47], [10.7, 10.17, 0.69], [7.55, 4.68, 2.5], [4.98, 8.44, 9.52], [10.33, 3.38, 1.46]]}}, "density": {"method": "The volume that VASP's r²SCAN+rVV10 gave after the learned potential's quench.", "known_error": "It was 4% from the measured density (root mean square) in 45 oxide glasses and dense films.", "g_per_cm3": 5.72}, "thermal_conductivity": {"method": "Calculated by the harmonic theory of Allen and Feldman, in r²SCAN+rVV10 without spin, by our plane-wave PAW DFT code. That relaxed the cell's atoms again at its volume, to 0.003 eV/Å, and found its force constants by perturbation theory, at 500 eV and Γ. They were interpolated to 4×4×4 wavevectors, with the long-ranged forces of the Born charges. A mode's diffusivity sums its couplings to the others by the heat flux, and we gave that sum's delta function a Gaussian's standard deviation of 0.98 meV, which is four spacings of the lower half of the modes. The modes have Bose–Einstein statistics, and the structure is frozen at every temperature. Anharmonicity, the long free paths of sound waves, any electrons' heat and a film's interfaces are left out.", "known_error": "It usually reads low, and it failed its check on films. For about 55 bulk oxide glasses at room temperature, it gave a median 0.8 of the measured value, and 0.65 to 1.1 for eight in ten. About a quarter of those were measured as diffusivities, which we multiplied by our own heat capacities. For 19 oxide and nitride films the median was 0.8 too, but that range was 0.5 to 1.6, and it predicted the changes between one laboratory's films no better than assuming none. In–Zn and In–Ga–Zn oxides read 0.45 to 0.75, and no oxide of Hf or Zr could be checked. Other temperatures are nearly unchecked, and the cold values can be much lower still, as Si₃N₄'s was at 100 K.", "at_300_k_w_per_m_k": 0.846, "along_x_y_and_z_at_300_k_w_per_m_k": [0.866, 0.84, 0.832], "by_temperature_w_per_m_k": {"100 K": 0.432, "150 K": 0.6, "200 K": 0.716, "250 K": 0.794, "300 K": 0.846, "400 K": 0.908, "500 K": 0.942, "600 K": 0.961}}, "dielectric_response": {"method": "Perturbation theory in r²SCAN+rVV10 by our DFT code, on a shifted 2×2×2 mesh, with the ions' part from the harmonic modes at Γ. One soft mode can dominate that part in a cell.", "known_error": "These weren't themselves checked against measurements. In 356 oxide cells both constants were a median 2% above those of a method in VASP, whose static constant erred by about 25% against measured oxides. That one was 1.6 to 1.8 times too high for five of nine films with much La or Zr, and only 0.4 to 0.6 of the four highest measured constants, those of Nb₂O₅, SrTa₂O₆, LaLuO₃ and a bismuth borate.", "electronic_dielectric_constant": 4.4, "static_dielectric_constant": 23.2, "mean_born_charges_e": {"La": 4.25, "O": -2.56, "Y": 3.81, "Zr": 4.9}}, "run_times": ["r²SCAN+rVV10 relaxation, perturbation theory with a field and Allen–Feldman sums in our DFT code (104 atoms): 750 s on 16 vCPUs (AMD EPYC)."]}